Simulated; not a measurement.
{"material": "amorphous Al₀.₅Mg₀.₅O₀.₉₁N₀.₂₃ on monolayer WS₂", "family": "amorphous insulators on monolayer channels", "design": {"channel": "WS2", "host": "Mg", "guest": "Al", "share": 0.5, "nitrogen": 0.2}, "what": "one periodic stack of amorphous Al₀.₅Mg₀.₅O₀.₉₁N₀.₂₃ and monolayer WS₂, with two interfaces", "formula": "Al34Mg34W12H8N16O65S24", "method": "A stack is periodic, with one perfect trigonal prismatic sheet of 12 formula units between the two faces of a film of the insulator. The film was melted and quenched alone by the learned potential PET-MAD, with every mass set to 25 u, and four hydrogens on each face, which extra anions balance (two H₂O in an oxide). Restraints kept it within 21 Å, the anions apart, and each hydrogen on an anion near its face. That potential, with D3's dispersion, laid the sheet on the film and set the stack's height. Then r²SCAN+rVV10 relaxed its atoms for up to about eight steps at Γ, and r²SCAN at one other k-point lined up the sheet and the film's middle by the potentials at their atoms. The insulator's edges are medians over 6 cells of the glass alone, which PET-MAD quenched and r²SCAN relaxed. They are from PBE0 with 1/ε∞ of exact exchange, in one snapshot of PET-MAD's zero-point and 300 K vibrations. The sheet is cut from the 2H crystal, as r²SCAN+rVV10 relaxes that. Its edges are the free sheet's in HSE06, each moved as spin–orbit coupling moves r²SCAN's. The code is our DFT code, but for the crystal, the spin–orbit shifts and the glass's ε∞, which are VASP's.", "check_against_measurements": {"summary": "This method failed its check, against 20 barriers for holes by photoemission on MoS₂ and WS₂ of one or more layers. A change of insulator was 1.31 eV off (root mean square), where 0.5 was allowed and predicting no change gives 1.28. The values were 1.0 eV off, and the worst, one each of TiO₂ and ZnO, 2.5 eV. Three changes of channel on silica were 0.95 eV off, against 0.57. Six conduction edges by internal photoemission were from 0.4 eV too low to 1.4 eV too high. These figures are from before hydrogen was tethered to the anions in the melt. The channel's gap, which the barrier for electrons subtracts, is unchecked, as are the density, the permittivity and the bonds.", "properties": {}}, "caveats": ["The barriers rest on the dipoles of the film's faces, which the potential and the assumed amount of hydrogen set, and the standard errors leave that out. The potential feels no long-range field, and nothing keeps a film unpolarised. So a stack's barriers are for the film's middle, between faces whose own can differ by 2 eV. An insulator that is grown on a sheet may meet it quite differently, and its screening of the sheet's gap isn't included.", "A stack has a gap if r²SCAN gives it over 0.3 eV at its one k-point. The others are averaged in, and the mean is unsound if they are the majority.", "By our own rule, a cell is partly crystallised if its cations' strongest Bragg peak is over half a perfect crystal's. Glassy ones have 0.15 to 0.4 of it, and some lie between.", "The hybrid's gaps of these glasses can miss those of real films by about 2 eV either way. Silica's is 9.9 eV against a measured 8.9 (Afanas'ev and Stesmans, 2000).", "The quick quench leaves defects in some films, such as molecules of water, or silicon with under four anions."], "against_photoemission": "This very pair wasn't compared. In the check's Al₂O₃ on monolayer WS₂, the barrier for holes is 0.32 eV above one group's measured value. Nitrogen moves the valence edge, and this design may miss by another amount.", "this_stack": {"electron_barrier_ev": 2.276, "hole_barrier_ev": 0.657, "r2scan_gap_at_one_k_point_ev": 1.07}, "mean_of_all_stacks": {"electron_barrier_ev": 2.259, "hole_barrier_ev": 0.674, "percent_with_a_gap": 93.75}, "partly_crystallised": false, "strongest_bragg_peak_of_the_cations": 0.204, "closest_pair_across_without_hydrogen": {"atoms": "S–N", "angstrom": 2.71}, "hydrogens_on_no_anion": 0, "oxygens_with_two_or_more_hydrogens": 0, "quench_ps": 15.0, "structure_from_learned_potential": {"lattice_angstrom": [[10.97, 0.0, 0.0], [-5.485, 9.5, 0.0], [0.0, 0.0, 26.014]], "sites_fractional": [["W", 0.1679, 0.649, 0.0562], ["S", 0.8343, 0.3141, 0.9969], ["S", 0.835, 0.3149, 0.1152], ["W", 0.3343, 0.9821, 0.056], ["S", 0.002, 0.6499, 0.9965], ["S", 0.001, 0.6487, 0.1164], ["W", 0.1684, 0.1495, 0.056], ["S", 0.836, 0.8155, 0.9957], ["S", 0.8347, 0.8162, 0.116], ["W", 0.3347, 0.4827, 0.056], ["S", 0.0024, 0.1493, 0.9955], ["S", 0.0017, 0.1493, 0.1158], ["W", 0.5011, 0.8152, 0.0555], ["S", 0.1683, 0.4834, 0.9957], ["S", 0.1681, 0.4825, 0.1162], ["W", 0.5011, 0.3173, 0.0557], ["S", 0.1681, 0.9821, 0.9959], ["S", 0.1689, 0.9835, 0.1165], ["W", 0.6687, 0.6494, 0.0558], ["S", 0.3345, 0.3165, 0.9956], ["S", 0.3347, 0.3167, 0.116], ["W", 0.8362, 0.9825, 0.0556], ["S", 0.5021, 0.6487, 0.9961], ["S", 0.5019, 0.65, 0.1159], ["W", 0.6674, 0.1482, 0.0557], ["S", 0.334, 0.8151, 0.9959], ["S", 0.336, 0.8165, 0.1158], ["W", 0.835, 0.4829, 0.0558], ["S", 0.5012, 0.1502, 0.9964], ["S", 0.5013, 0.1507, 0.1151], ["W", 0.0018, 0.816, 0.0565], ["S", 0.6693, 0.4826, 0.9954], ["S", 0.6678, 0.4829, 0.1157], ["W", 0.0029, 0.3157, 0.0558], ["S", 0.6685, 0.9816, 0.9956], ["S", 0.6688, 0.9818, 0.1152], ["Mg", 0.4977, 0.3905, 0.6714], ["Mg", 0.9691, 0.7926, 0.576], ["O", 0.8426, 0.8648, 0.3369], ["Al", 0.6378, 0.2774, 0.2363], ["O", 0.7535, 0.3859, 0.4074], ["Mg", 0.6941, 0.4307, 0.8775], ["O", 0.7497, 0.2278, 0.7245], ["O", 0.3306, 0.3546, 0.3182], ["O", 0.9471, 0.6351, 0.3253], ["O", 0.2035, 0.7284, 0.8452], ["Al", 0.737, 0.2623, 0.6579], ["Al", 0.9862, 0.6729, 0.3906], ["N", 0.1203, 0.7249, 0.7316], ["Mg", 0.8879, 0.8386, 0.8188], ["Al", 0.7274, 0.0961, 0.5707], ["O", 0.1282, 0.3859, 0.3964], ["Mg", 0.7557, 0.4308, 0.5745], ["Mg", 0.7899, 0.6695, 0.3364], ["Al", 0.9442, 0.6165, 0.7588], ["O", 0.4077, 0.6037, 0.4103], ["O", 0.2578, 0.0207, 0.4771], ["Al", 0.3046, 0.4331, 0.7575], ["O", 0.443, 0.6923, 0.8841], ["Mg", 0.2488, 0.6023, 0.5199], ["Mg", 0.2638, 0.9222, 0.3597], ["Mg", 0.937, 0.3692, 0.4044], ["Al", 0.3134, 0.3666, 0.5569], ["N", 0.0643, 0.9739, 0.762], ["Al", 0.4734, 0.7883, 0.4213], ["O", 0.1834, 0.5374, 0.6484], ["Al", 0.2888, 0.626, 0.8442], ["O", 0.3645, 0.2428, 0.5401], ["N", 0.7676, 0.9393, 0.7213], ["Mg", 0.4563, 0.3194, 0.8097], ["O", 0.9309, 0.2497, 0.4666], ["O", 0.9568, 0.8374, 0.6669], ["Al", 0.0195, 0.5856, 0.8516], ["Mg", 0.2896, 0.113, 0.7362], ["N", 0.0624, 0.5847, 0.4276], ["N", 0.5029, 0.999, 0.8871], ["Mg", 0.5994, 0.8865, 0.8649], ["O", 0.3559, 0.4431, 0.6922], ["Mg", 0.8307, 0.628, 0.6605], ["Mg", 0.4111, 0.2324, 0.4629], ["N", 0.889, 0.5062, 0.9011], ["O", 0.5546, 0.6624, 0.5102], ["O", 0.1182, 0.4697, 0.8474], ["Al", 0.7717, 0.0909, 0.7545], ["Al", 0.5174, 0.0784, 0.8224], ["Al", 0.4376, 0.5207, 0.4664], ["Mg", 0.689, 0.3516, 0.7564], ["O", 0.7658, 0.2626, 0.5491], ["O", 0.271, 0.253, 0.422], ["Al", 0.6285, 0.2265, 0.3792], ["Mg", 0.8128, 0.0426, 0.4454], ["O", 0.3377, 0.7867, 0.3823], ["O", 0.6087, 0.3148, 0.6369], ["O", 0.5477, 0.1519, 0.4457], ["N", 0.4614, 0.2561, 0.2432], ["O", 0.6465, 0.8893, 0.4012], ["O", 0.455, 0.4935, 0.5964], ["Mg", 0.3012, 0.841, 0.6097], ["O", 0.007, 0.1484, 0.3347], ["Al", 0.0082, 0.9995, 0.3635], ["O", 0.681, 0.782, 0.8277], ["Mg", 0.4414, 0.5562, 0.3369], ["Al", 0.0746, 0.9236, 0.4583], ["O", 0.6056, 0.9936, 0.7921], ["O", 0.1597, 0.2965, 0.5936], ["Mg", 0.5806, 0.7897, 0.7575], ["O", 0.9221, 0.4633, 0.7913], ["Al", 0.2113, 0.5752, 0.3947], ["O", 0.6311, 0.1236, 0.214], ["N", 0.3055, 0.9872, 0.6716], ["O", 0.8842, 0.4318, 0.6385], ["O", 0.0936, 0.0053, 0.5721], ["O", 0.4608, 0.223, 0.359], ["O", 0.8019, 0.4845, 0.4972], ["N", 0.0537, 0.5285, 0.5446], ["Mg", 0.7412, 0.2766, 0.4778], ["N", 0.0029, 0.0408, 0.4357], ["Al", 0.2584, 0.0602, 0.5437], ["O", 0.2671, 0.2787, 0.7917], ["Mg", 0.1488, 0.3436, 0.6685], ["Mg", 0.1599, 0.8553, 0.7978], ["Al", 0.1207, 0.2639, 0.4457], ["O", 0.3682, 0.7257, 0.577], ["Al", 0.054, 0.5533, 0.6136], ["N", 0.2623, 0.4227, 0.4971], ["Mg", 0.6438, 0.9071, 0.6582], ["O", 0.9237, 0.1869, 0.7947], ["Al", 0.3496, 0.7545, 0.3136], ["Al", 0.5207, 0.3552, 0.3064], ["Al", 0.9922, 0.6003, 0.4946], ["O", 0.0165, 0.7757, 0.5017], ["O", 0.6185, 0.7853, 0.5984], ["N", 0.5224, 0.7592, 0.3018], ["O", 0.0931, 0.7337, 0.6206], ["O", 0.7649, 0.173, 0.3798], ["Al", 0.6927, 0.8829, 0.3354], ["O", 0.7817, 0.5483, 0.7279], ["Al", 0.8615, 0.1734, 0.3243], ["O", 0.6712, 0.3075, 0.3045], ["O", 0.3743, 0.0015, 0.5629], ["Al", 0.7187, 0.505, 0.4429], ["O", 0.6022, 0.2638, 0.8277], ["Mg", 0.88, 0.4628, 0.2907], ["Mg", 0.0736, 0.1301, 0.8084], ["O", 0.9911, 0.9981, 0.8658], ["O", 0.9585, 0.3487, 0.3064], ["Al", 0.0151, 0.3709, 0.7938], ["O", 0.4875, 0.295, 0.7368], ["O", 0.7939, 0.4349, 0.2212], ["N", 0.7716, 0.6217, 0.5888], ["Mg", 0.4465, 0.9881, 0.494], ["Al", 0.622, 0.6348, 0.5731], ["O", 0.0371, 0.1264, 0.6695], ["Mg", 0.9837, 0.3155, 0.5396], ["O", 0.2445, 0.5716, 0.3247], ["O", 0.8962, 0.1146, 0.5709], ["N", 0.6438, 0.0791, 0.6321], ["Mg", 0.4016, 0.926, 0.7236], ["Mg", 0.3931, 0.6186, 0.6367], ["Al", 0.2941, 0.2175, 0.3605], ["Al", 0.5273, 0.8, 0.5396], ["O", 0.3618, 0.012, 0.7861], ["Al", 0.1213, 0.8431, 0.6808], ["O", 0.6342, 0.9799, 0.5189], ["Mg", 0.4743, 0.1146, 0.625], ["Al", 0.9488, 0.9678, 0.7082], ["O", 0.0877, 0.8587, 0.3961], ["O", 0.1354, 0.4158, 0.7423], ["O", 0.8231, 0.6585, 0.4106], ["O", 0.9567, 0.7018, 0.8194], ["Mg", 0.2249, 0.6208, 0.7179], ["O", 0.7307, 0.0253, 0.2942], ["Al", 0.0368, 0.1146, 0.6019], ["O", 0.4062, 0.7887, 0.4818], ["N", 0.3985, 0.6026, 0.7907], ["O", 0.4427, 0.778, 0.6961], ["O", 0.1892, 0.0526, 0.3304], ["N", 0.3561, 0.9127, 0.2894], ["Mg", 0.5523, 0.9692, 0.2628], ["Mg", 0.3084, 0.058, 0.2678], ["O", 0.5407, 0.4424, 0.4533], ["Mg", 0.1401, 0.3564, 0.3212], ["Al", 0.526, 0.6197, 0.8437], ["O", 0.6037, 0.5337, 0.3188], ["O", 0.5558, 0.4817, 0.8551], ["H", 0.4234, 0.2929, 0.2152], ["H", 0.8274, 0.4749, 0.1877], ["H", 0.6954, 0.1272, 0.188], ["H", 0.5385, 0.7214, 0.2681], ["H", 0.9834, 0.0074, 0.902], ["H", 0.4051, 0.922, 0.8978], ["H", 0.906, 0.4388, 0.9224], ["H", 0.5399, 0.0671, 0.917]]}, "structure_after_r2scan": {"lattice_angstrom": [[10.97, 0.0, 0.0], [-5.485, 9.5, 0.0], [0.0, 0.0, 26.014]], "sites_fractional": [["W", 0.1567, 0.6352, 0.0557], ["S", 0.8241, 0.3013, 0.9958], ["S", 0.8258, 0.301, 0.1153], ["W", 0.324, 0.9677, 0.0557], ["S", 0.9904, 0.6345, 0.995], ["S", 0.9919, 0.635, 0.1169], ["W", 0.1583, 0.1351, 0.0555], ["S", 0.8258, 0.8017, 0.9952], ["S", 0.825, 0.8019, 0.1161], ["W", 0.325, 0.4687, 0.0555], ["S", 0.9919, 0.1349, 0.9952], ["S", 0.9919, 0.1354, 0.1158], ["W", 0.4914, 0.8006, 0.0553], ["S", 0.1584, 0.4694, 0.9948], ["S", 0.1581, 0.4687, 0.1158], ["W", 0.4914, 0.3027, 0.0556], ["S", 0.1578, 0.9675, 0.9952], ["S", 0.1586, 0.9689, 0.1164], ["W", 0.6584, 0.6354, 0.0556], ["S", 0.3247, 0.302, 0.9949], ["S", 0.3246, 0.3021, 0.1159], ["W", 0.8252, 0.9684, 0.0557], ["S", 0.492, 0.6342, 0.9954], ["S", 0.4915, 0.6348, 0.116], ["W", 0.6576, 0.1341, 0.0557], ["S", 0.3243, 0.8012, 0.9951], ["S", 0.325, 0.8013, 0.1159], ["W", 0.8261, 0.4699, 0.0556], ["S", 0.4908, 0.1361, 0.9961], ["S", 0.4905, 0.1352, 0.1155], ["W", 0.9921, 0.8007, 0.0562], ["S", 0.6594, 0.4691, 0.9951], ["S", 0.6575, 0.469, 0.1157], ["W", 0.9925, 0.302, 0.0553], ["S", 0.6586, 0.9675, 0.9951], ["S", 0.6578, 0.9673, 0.1158], ["Mg", 0.4923, 0.3894, 0.6676], ["Mg", 0.9714, 0.7925, 0.5768], ["O", 0.843, 0.8665, 0.3367], ["Al", 0.6378, 0.2844, 0.2375], ["O", 0.7477, 0.386, 0.41], ["Mg", 0.7203, 0.448, 0.865], ["O", 0.7478, 0.2233, 0.7241], ["O", 0.3295, 0.3596, 0.3168], ["O", 0.9467, 0.6348, 0.3254], ["O", 0.2117, 0.7354, 0.8468], ["Al", 0.7405, 0.2546, 0.6569], ["Al", 0.9874, 0.6746, 0.3906], ["N", 0.1184, 0.7254, 0.7319], ["Mg", 0.8972, 0.8484, 0.8202], ["Al", 0.7299, 0.0927, 0.5702], ["O", 0.1228, 0.386, 0.3955], ["Mg", 0.7628, 0.4326, 0.5771], ["Mg", 0.7896, 0.6705, 0.3366], ["Al", 0.9454, 0.6166, 0.7603], ["O", 0.405, 0.6064, 0.4106], ["O", 0.2558, 0.0216, 0.4766], ["Al", 0.3128, 0.4447, 0.7588], ["O", 0.4506, 0.6972, 0.8867], ["Mg", 0.249, 0.6015, 0.5211], ["Mg", 0.2682, 0.9311, 0.3609], ["Mg", 0.9321, 0.3666, 0.4083], ["Al", 0.3156, 0.3675, 0.5566], ["N", 0.0735, 0.9821, 0.7652], ["Al", 0.4749, 0.7925, 0.421], ["O", 0.1912, 0.5464, 0.6488], ["Al", 0.2978, 0.6327, 0.8455], ["O", 0.3667, 0.2437, 0.5392], ["N", 0.7757, 0.9422, 0.7227], ["Mg", 0.4595, 0.3251, 0.8093], ["O", 0.9296, 0.2455, 0.4672], ["O", 0.9657, 0.8478, 0.6688], ["Al", 0.0299, 0.5906, 0.8532], ["Mg", 0.291, 0.11, 0.7337], ["N", 0.0606, 0.5846, 0.4283], ["N", 0.5026, 0.0049, 0.8856], ["Mg", 0.6028, 0.893, 0.8653], ["O", 0.3637, 0.4554, 0.6933], ["Mg", 0.82, 0.6503, 0.6655], ["Mg", 0.4075, 0.2337, 0.4609], ["N", 0.8975, 0.5019, 0.9032], ["O", 0.555, 0.6596, 0.5106], ["O", 0.127, 0.4765, 0.8491], ["Al", 0.7802, 0.0946, 0.7556], ["Al", 0.5246, 0.0837, 0.82], ["Al", 0.4357, 0.5213, 0.4659], ["Mg", 0.6784, 0.3474, 0.749], ["O", 0.7582, 0.2562, 0.5481], ["O", 0.2676, 0.2552, 0.421], ["Al", 0.6288, 0.2337, 0.3765], ["Mg", 0.81, 0.0286, 0.4556], ["O", 0.3391, 0.7928, 0.3829], ["O", 0.6142, 0.3137, 0.6392], ["O", 0.54, 0.1463, 0.4427], ["N", 0.4599, 0.2591, 0.2429], ["O", 0.6481, 0.8947, 0.4011], ["O", 0.4583, 0.49, 0.5969], ["Mg", 0.3023, 0.841, 0.6077], ["O", 0.0077, 0.153, 0.3355], ["Al", 0.0053, 0.0032, 0.3642], ["O", 0.6908, 0.792, 0.8307], ["Mg", 0.4396, 0.5621, 0.3363], ["Al", 0.0721, 0.9226, 0.458], ["O", 0.6157, 0.9986, 0.7937], ["O", 0.1693, 0.2999, 0.5963], ["Mg", 0.5855, 0.7976, 0.759], ["O", 0.9287, 0.468, 0.7945], ["Al", 0.2086, 0.5752, 0.3953], ["O", 0.6392, 0.1334, 0.2151], ["N", 0.3084, 0.9886, 0.6692], ["O", 0.8924, 0.4135, 0.6368], ["O", 0.0948, 0.0081, 0.573], ["O", 0.4577, 0.2274, 0.3577], ["O", 0.7999, 0.4865, 0.4987], ["N", 0.0531, 0.5303, 0.545], ["Mg", 0.7265, 0.273, 0.478], ["N", 0.0017, 0.0399, 0.4366], ["Al", 0.2578, 0.0618, 0.5437], ["O", 0.2734, 0.2957, 0.7965], ["Mg", 0.1544, 0.3527, 0.6697], ["Mg", 0.1677, 0.8592, 0.7967], ["Al", 0.1148, 0.2617, 0.4452], ["O", 0.3727, 0.7277, 0.5764], ["Al", 0.0561, 0.5528, 0.6144], ["N", 0.2614, 0.423, 0.4973], ["Mg", 0.6507, 0.9069, 0.6588], ["O", 0.9319, 0.1938, 0.7955], ["Al", 0.3478, 0.7592, 0.3141], ["Al", 0.5168, 0.3617, 0.3061], ["Al", 0.9908, 0.6008, 0.4949], ["O", 0.0167, 0.7768, 0.5022], ["O", 0.6178, 0.7803, 0.5999], ["N", 0.5214, 0.7652, 0.3022], ["O", 0.0948, 0.734, 0.6204], ["O", 0.7678, 0.1887, 0.3732], ["Al", 0.6949, 0.888, 0.3354], ["O", 0.7832, 0.5502, 0.7292], ["Al", 0.8646, 0.1785, 0.3206], ["O", 0.6713, 0.3186, 0.3049], ["O", 0.3739, 0.0007, 0.5604], ["Al", 0.7181, 0.5091, 0.4443], ["O", 0.6085, 0.2693, 0.8233], ["Mg", 0.8849, 0.465, 0.2895], ["Mg", 0.0843, 0.1395, 0.8108], ["O", 0.9983, 0.0073, 0.8685], ["O", 0.9612, 0.3441, 0.293], ["Al", 0.024, 0.3778, 0.7951], ["O", 0.4794, 0.2951, 0.7348], ["O", 0.7919, 0.4421, 0.221], ["N", 0.774, 0.6221, 0.5919], ["Mg", 0.423, 0.9812, 0.4887], ["Al", 0.6237, 0.6325, 0.5734], ["O", 0.047, 0.1346, 0.6723], ["Mg", 0.9781, 0.3174, 0.5397], ["O", 0.2424, 0.5763, 0.3253], ["O", 0.9032, 0.1229, 0.574], ["N", 0.6409, 0.072, 0.6311], ["Mg", 0.4219, 0.9427, 0.7186], ["Mg", 0.4001, 0.6234, 0.637], ["Al", 0.2897, 0.2213, 0.3594], ["Al", 0.5317, 0.8005, 0.5391], ["O", 0.3711, 0.0143, 0.7828], ["Al", 0.1255, 0.8414, 0.6796], ["O", 0.6571, 0.9743, 0.5172], ["Mg", 0.4783, 0.1161, 0.6215], ["Al", 0.9596, 0.977, 0.7109], ["O", 0.09, 0.8594, 0.3963], ["O", 0.1434, 0.4271, 0.7434], ["O", 0.8243, 0.6605, 0.411], ["O", 0.957, 0.7017, 0.8219], ["Mg", 0.2325, 0.6313, 0.718], ["O", 0.7348, 0.0265, 0.2917], ["Al", 0.0434, 0.1204, 0.6044], ["O", 0.411, 0.7942, 0.4822], ["N", 0.4085, 0.6139, 0.7926], ["O", 0.451, 0.7841, 0.6974], ["O", 0.1859, 0.0551, 0.3304], ["N", 0.3556, 0.9179, 0.2894], ["Mg", 0.5527, 0.9745, 0.2644], ["Mg", 0.3054, 0.0613, 0.2689], ["O", 0.5384, 0.4436, 0.4518], ["Mg", 0.139, 0.3614, 0.3191], ["Al", 0.5363, 0.6282, 0.8447], ["O", 0.6016, 0.5403, 0.3179], ["O", 0.5703, 0.4912, 0.8529], ["H", 0.4192, 0.2949, 0.2156], ["H", 0.83, 0.4799, 0.1878], ["H", 0.7318, 0.1492, 0.207], ["H", 0.5386, 0.7282, 0.2685], ["H", 0.9731, 0.0218, 0.9022], ["H", 0.4023, 0.9286, 0.8943], ["H", 0.9058, 0.4178, 0.915], ["H", 0.5357, 0.075, 0.9148]]}, "definitions": "The barrier for holes is the channel's valence edge less the insulator's, and that for electrons is the insulator's conduction edge less the channel's. By our own rule, the glass's valence edge passes over one filled level for every 20 anions, which in oxides usually puts it 0.2 to 0.7 eV under the highest, and with nitrogen can put it further. Its conduction edge passes over up to as many empty levels that are spread over fewer than ten atoms.", "run_times": ["r²SCAN and HSE06 on the channel in our DFT code, 2 runs (3 to 12 atoms): 22 to 28 s each on 16 vCPUs (AMD EPYC, Intel Xeon).", "melt, quench and vibrations of the glass with PET-MAD, 6 runs (128 atoms): 2,380 to 2,779 s each on 4 vCPUs (AMD EPYC).", "r²SCAN relaxation of the glass in our DFT code, 6 runs (128 atoms): 133 to 356 s each on 16 vCPUs (AMD EPYC).", "levels of the glass in our DFT code, once with HSE06 and twice with dielectric-dependent PBE0, 6 runs (128 atoms): 205 to 365 s each on 16 vCPUs (AMD EPYC, Intel Xeon).", "melt and quench of the film with PET-MAD, 16 runs (157 atoms): 1,321 to 4,149 s each on 4 vCPUs (AMD EPYC, Intel Xeon).", "relaxation of the sheet on the film with PET-MAD and D3, 16 runs (193 atoms): 454 to 934 s each on 4 vCPUs (AMD EPYC, Intel Xeon).", "r²SCAN+rVV10 relaxation of the stack in our DFT code, 16 runs (193 atoms): 60 to 250 s each on 16 vCPUs (AMD EPYC, Intel Xeon)."]}